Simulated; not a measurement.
{"formula": "Sm3NbO4S3", "space_group": "Pna2_1", "property": "band gap", "method": {"name": "HSE06, without phonons or spin–orbit coupling", "program": "our DFT code", "known_error": "In our tests on 25 oxides of early transition metals to which it gave 2 to 4 eV, HSE06 missed the measured gap, mostly an edge of absorption, by 0.4 eV on average, and was usually too wide."}, "notes": ["Real 4f levels can lie within the gap, and absorb light below it.", "The remaining notes are on the crystal's structure and ground state.", "Sm is calculated as trivalent, with its 4f electrons held in the core, so their moment and levels are left out. Its PAW file is pslibrary's, regenerated with an added f projector that was set by agreement with VASP.", "Sm's empty 4f level may really lie below the conduction band, and narrow the gap."], "structure": {"cell": {"a": 6.704, "b": 14.314, "c": 7.672}, "sites": [["Sm", "4a", 0.2178, 0.1555, 0], ["Sm", "4a", 0.2226, 0.9174, 0.2436], ["Sm", "4a", 0.2284, 0.1663, 0.4886], ["Nb", "4a", 0.1774, 0.9273, 0.7569], ["O", "4a", 0.1172, 0.8656, 0.9705], ["O", "4a", 0.1236, 0.8876, 0.5252], ["O", "4a", 0.1328, 0.0725, 0.2552], ["O", "4a", 0.1419, 0.0613, 0.7376], ["S", "4a", -0.0014, 0.7283, 0.2527], ["S", "4a", 0.0287, 0.4925, 0.4659], ["S", "4a", 0.0497, 0.2979, 0.2347]], "relaxed_in": "r²SCAN", "starting_structure": "a measured one from the Crystallography Open Database"}, "values": {"band_gap_eV": 3.51, "gap_type": "direct", "valence_top_at": "Γ", "conduction_bottom_at": "Γ", "least_direct_gap_eV": 3.51}, "ground_state": {"method": "r²SCAN", "program": "our DFT code", "energy_above_hull_meV_per_atom": 0, "band_gap_eV": 2.77, "magnetic_order_without_4f_moments": "none"}, "run_times": {"this_property": ["Our DFT code, HSE06 single point with band energies (44 atoms, 18 k-points, bands at 8 k-points): 18 min on 32 vCPUs (AMD EPYC)."]}}